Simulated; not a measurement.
{"material": "Pt₅Ga₃ on O-terminated diamond(110)", "family": "contacts to diamond", "design": {"semiconductor": "diamond", "face": "(110)", "contact": "Pt5Ga3", "termination": "O"}, "name": "Pt₅Ga₃ on O-terminated diamond(110)", "semiconductor": "diamond", "semiconductor_face": "(110)", "contact": "Pt5Ga3", "contact_structure": "relaxed from COD 1523253", "contact_space_group": "Cmmm", "spin": "none, so any magnetic order is left out", "terminating_element": "O", "segregated_element": null, "method": "Periodic cells of alternating semiconductor and contact, each with two interfaces and its own orientation of the contact, which takes the strain. The learned potential PET-MAD chose each cell's endings and arrangement. Our DFT code then relaxed all but the semiconductor's middle in r²SCAN (PAW, 480 eV). A barrier joins r²SCAN's Fermi level to the bulk's HSE06 band edges through the electrostatic potential in that middle, with spin–orbit coupling in the valence edge. It and the interface energy are means of the cell's two interfaces. The interface energy is against the bulk semiconductor and the strained contact, whose strain energy is the learned potential's, at the chemical potentials given, which are in the middle of any range that is left free, and against the pure element for any added atoms. That with no reservoir has each cell at the potentials that favour it least, of those that the two crystals allow. A relaxation has settled once its forces are under 0.12 eV/Å and the next step promises under 0.03 eV, or once they are under 0.35 eV/Å and two steps have gained under 0.03 eV.", "check_against_measurements": {"summary": "This method failed its comparison with measurements on such contacts. Against published hole barriers of 38 contacts on bare or terminated diamond, it was 0.62 eV off (root mean square), and 0.31 eV too high on average. The difference between two contacts or terminations was 0.66 eV off, which ties with the 0.67 eV of predicting none. Compounds and interface energies are unchecked. That comparison came before terminated faces were made to keep their order, and a rerun of most of those cases was no better. The calculated gap is 5.30 eV, against a measured 5.47 (as quoted by Baumann and Nemanich, Journal of Applied Physics 83, 2072, 1998). So these values are this method's, and aren't known to be a real contact's.", "properties": {}}, "notes": ["every interface is clean and at 0 K; the search lets the outer 3 to 4 Å of each crystal mix, which for a reactive metal can take up most or all of the contact, as that may be only 11 Å thick", "the search is short and can miss the lowest arrangement, and the barriers have no image lowering or band bending", "the k-mesh is shifted to leave out the zone's centre, so states at a band's very edge aren't sampled; a negative barrier means that the Fermi level lies in the band, and its size is rough", "VASP supplied the band edges' small steps from the k-mesh to the true extrema, and the spin–orbit shift", "each face has one terminating atom for each of its outer atoms, and the search favoured arrangements that keep that layer on it under the contact"], "electron_barrier_eV": 3.0, "hole_barrier_eV": 2.3, "hse06_band_gap_eV": 5.3, "interface_energy_J_per_m2": 1.47, "interface_energy_with_no_reservoir_J_per_m2": 1.83, "values_are": "means over the cells", "cells_without_a_result": 0, "barrier_standard_error_eV": 0.37, "barrier_standard_error_is": "from the 0.52 eV by which such a contact's cells usually scatter", "chemical_potentials_against_the_elements_eV": {"C": 0.0, "Pt": -0.47, "Ga": -0.78}, "cells": [{"contact_face": "(010)", "contact_strains_percent": [-4.6, -4.9], "area_angstrom2": 53.8, "formula": "C168Ga22O24Pt29", "electron_barrier_eV": 2.89, "hole_barrier_eV": 2.41, "interface_energy_J_per_m2": 1.36, "rough_electron_barriers_at_the_semiconductors_upper_and_lower_faces_from_the_field_in_its_middle_eV": [3.04, 2.74], "k_mesh": [4, 4, 1], "largest_force_eV_per_angstrom": 0.268, "relaxation_settled": true, "thickest_mixed_layer_angstrom": 0.0, "contact_atoms": 51, "contact_atoms_over_3.6_angstrom_from_the_semiconductors": 43, "structure_from_the_learned_potential": {"lattice_angstrom": [[0.0, 7.121, 0.0], [-7.553, 0.0, 0.0], [2.918, 1.867, 35.753]], "species": ["Pt", "Ga", "Ga", "Pt", "Pt", "Pt", "Pt", "Pt", "Pt", "Ga", "Ga", "Ga", "Ga", "O", "O", "O", "O", "O", "O", "O", "O", "O", "O", "O", "O", "C", "C", "C", "C", "C", "C", "C", "C", "C", "C", "C", "C", "C", "C", "C", "C", "C", "C", "C", "C", "C", "C", "C", "C", "C", "C", "C", "C", "C", "C", "C", "C", "C", "C", "C", "C", "C", "C", "C", "C", "C", "C", "C", "C", "C", "C", "C", "C", "C", "C", "C", "C", "C", "C", "C", "C", "C", "C", "C", "C", "C", "C", "C", "C", "C", "C", "C", "C", "C", "C", "C", "C", "C", "C", "C", "C", "C", "C", "C", "C", "C", "C", "C", "C", "C", "C", "C", "C", "C", "C", "C", "C", "C", "C", "C", "C", "C", "C", "C", "C", "C", "C", "C", "C", "C", "C", "C", "C", "C", "C", "C", "C", "C", "C", "C", "C", "C", "C", "C", "C", "C", "C", "C", "C", "C", "C", "C", "C", "C", "C", "C", "C", "C", "C", "C", "C", "C", "C", "C", "C", "C", "C", "C", "C", "C", "C", "C", "C", "C", "C", "C", "C", "C", "C", "C", "C", "C", "C", "C", "C", "C", "C", "C", "C", "C", "C", "C", "C", "O", "O", "O", "O", "O", "O", "O", "O", "O", "O", "O", "O", "Ga", "Ga", "Ga", "Ga", "Pt", "Pt", "Pt", "Pt", "Pt", "Pt", "Ga", "Ga", "Pt", "Pt", "Ga", "Ga", "Pt", "Pt", "Pt", "Pt", "Ga", "Ga", "Ga", "Ga", "Pt", "Pt", "Pt", "Pt", "Pt", "Pt", "Ga", "Ga", "Pt", "Pt", "Pt", "Pt", "Ga", "Ga"], "cartesian_positions_angstrom": [[-0.566, 0.455, -13.642], [-0.806, 3.702, -13.537], [-4.572, 4.753, -13.391], [-4.637, 0.243, -13.106], [-3.263, 2.687, -13.027], [-6.055, 2.595, -12.852], [-2.298, 5.621, -12.792], [-6.801, 5.472, -12.682], [-0.994, 2.093, -11.693], [-2.879, 0.45, -11.247], [-6.608, 0.454, -11.259], [-2.509, 4.052, -10.938], [-6.242, 3.972, -10.838], [-0.032, 7.026, -9.685], [-3.826, 4.518, -9.688], [-3.819, 0.97, -9.683], [-0.045, 3.486, -9.653], [-5.19, 2.772, -9.323], [-5.164, 6.336, -9.316], [-1.427, 5.239, -9.312], [-6.183, 1.692, -9.298], [-2.409, 6.318, -9.286], [-6.172, 5.274, -9.26], [-1.394, 1.719, -9.245], [-2.432, 2.724, -9.222], [-7.544, 0.162, -8.329], [-3.773, 0.722, -8.323], [-3.787, 4.287, -8.307], [-0.011, 3.726, -8.28], [-5.08, 7.088, -8.108], [-6.249, 0.927, -8.107], [-5.082, 3.518, -8.092], [-2.477, 7.086, -8.098], [-1.314, 4.492, -8.087], [-6.25, 4.483, -8.074], [-1.304, 0.917, -8.083], [-2.482, 3.532, -8.066], [-3.781, 1.762, -6.968], [-3.78, 5.32, -6.974], [-0.008, 2.684, -6.969], [-0.001, 6.246, -6.963], [-6.3, 1.798, -6.895], [-5.034, 6.214, -6.899], [-5.038, 2.644, -6.896], [-6.296, 5.364, -6.883], [-1.261, 5.368, -6.889], [-2.524, 6.213, -6.896], [-1.265, 1.796, -6.882], [-2.53, 2.647, -6.876], [-3.782, 0.884, -5.677], [-0.003, 3.564, -5.678], [-0.001, 0.011, -5.676], [-3.781, 4.441, -5.677], [-5.03, -0.004, -5.65], [-6.302, 4.452, -5.645], [-5.035, 3.554, -5.653], [-6.297, 0.892, -5.65], [-2.53, 7.119, -5.648], [-1.258, 0.891, -5.645], [-1.256, 4.452, -5.647], [-2.526, 3.556, -5.643], [-0.002, 2.666, -4.41], [-3.773, 1.783, -4.408], [-3.781, 5.342, -4.41], [-7.554, 6.228, -4.411], [-5.039, 6.229, -4.396], [-2.518, 2.67, -4.395], [-6.296, 1.78, -4.396], [-2.524, 6.231, -4.396], [-5.033, 2.667, -4.4], [-6.299, 5.336, -4.395], [-1.26, 1.777, -4.397], [-1.26, 5.34, -4.398], [0.0, 0.0, -3.147], [-1.259, 4.451, -3.147], [0.0, 3.561, -3.147], [-1.259, 0.89, -3.147], [-5.036, 0.0, -3.147], [-6.294, 4.451, -3.147], [-5.036, 3.561, -3.147], [-6.294, 0.89, -3.147], [-2.518, 0.0, -3.147], [-3.777, 4.451, -3.147], [-2.518, 3.561, -3.147], [-3.777, 0.89, -3.147], [-6.294, 1.78, -1.888], [0.0, 6.231, -1.888], [-6.294, 5.341, -1.888], [0.0, 2.67, -1.888], [-3.777, 1.78, -1.888], [-5.036, 6.231, -1.888], [-3.777, 5.341, -1.888], [-5.036, 2.67, -1.888], [-1.259, 1.78, -1.888], [-2.518, 6.231, -1.888], [-1.259, 5.341, -1.888], [-2.518, 2.67, -1.888], [-5.036, 3.561, -0.629], [-6.294, 0.89, -0.629], [-5.036, 0.0, -0.629], [-6.294, 4.451, -0.629], [-2.518, 3.561, -0.629], [-3.777, 0.89, -0.629], [-2.518, 0.0, -0.629], [-3.777, 4.451, -0.629], [0.0, 3.561, -0.629], [-1.259, 0.89, -0.629], [0.0, 0.0, -0.629], [-1.259, 4.451, -0.629], [-3.777, 5.341, 0.629], [-5.036, 2.67, 0.629], [-3.777, 1.78, 0.629], [-5.036, 6.231, 0.629], [-1.259, 5.341, 0.629], [-2.518, 2.67, 0.629], [-1.259, 1.78, 0.629], [-2.518, 6.231, 0.629], [-6.294, 5.341, 0.629], [-7.553, 2.67, 0.629], [-6.294, 1.78, 0.629], [-7.553, 6.231, 0.629], [-2.518, 0.0, 1.888], [-3.777, 4.451, 1.888], [-2.518, 3.561, 1.888], [-3.777, 0.89, 1.888], [0.0, 0.0, 1.888], [-1.259, 4.451, 1.888], [0.0, 3.561, 1.888], [-1.259, 0.89, 1.888], [-5.036, 0.0, 1.888], [-6.294, 4.451, 1.888], [-5.036, 3.561, 1.888], [-6.294, 0.89, 1.888], [-1.259, 1.78, 3.147], [-2.518, 6.231, 3.147], [-1.259, 5.341, 3.147], [-2.518, 2.67, 3.147], [-6.294, 1.78, 3.147], [-7.553, 6.231, 3.147], [-6.294, 5.341, 3.147], [-7.553, 2.67, 3.147], [-3.777, 1.78, 3.147], [-5.036, 6.231, 3.147], [-3.777, 5.341, 3.147], [-5.036, 2.67, 3.147], [-3.767, 4.449, 4.395], [-1.259, 0.887, 4.395], [0.004, 0.002, 4.398], [-3.772, 0.885, 4.402], [-5.033, 3.562, 4.397], [-1.26, 4.453, 4.408], [-5.041, -0.003, 4.4], [-7.549, 3.565, 4.395], [-6.293, 0.89, 4.409], [-2.513, -0.004, 4.407], [-2.512, 3.556, 4.412], [-6.291, 4.453, 4.41], [-3.774, 5.336, 5.649], [0.008, 6.234, 5.648], [-5.036, 2.677, 5.649], [-1.256, 1.774, 5.641], [-3.771, 1.779, 5.654], [-7.547, 2.679, 5.649], [-5.04, 6.234, 5.652], [-1.254, 5.336, 5.656], [-6.292, 1.792, 5.678], [-2.51, 2.656, 5.682], [-2.505, 6.217, 5.68], [-6.287, 5.347, 5.683], [0.004, 0.025, 6.88], [-3.766, 4.431, 6.882], [-5.031, 3.58, 6.879], [-1.254, 0.872, 6.874], [-3.773, 0.872, 6.899], [-5.038, 0.028, 6.898], [-7.544, 3.58, 6.894], [-1.257, 4.419, 6.894], [-2.515, 3.548, 6.969], [-2.517, 7.114, 6.964], [-6.3, 0.906, 6.966], [-6.285, 4.458, 6.971], [-0.037, 6.269, 8.072], [-3.811, 5.309, 8.076], [-1.213, 1.736, 8.092], [-4.987, 2.706, 8.092], [-4.983, 6.27, 8.102], [-1.203, 5.306, 8.097], [-3.817, 1.742, 8.108], [-0.047, 2.709, 8.104], [-2.506, 6.072, 8.302], [-6.291, 5.501, 8.298], [-6.3, 1.947, 8.328], [-2.52, 2.508, 8.328], [-3.888, 4.524, 9.246], [-0.106, 7.059, 9.231], [-1.139, 0.941, 9.254], [-4.917, 3.495, 9.263], [-3.882, 0.984, 9.299], [-0.108, 3.464, 9.302], [-4.857, 7.015, 9.334], [-1.087, 4.552, 9.332], [-6.252, 1.667, 9.673], [-2.478, 2.767, 9.676], [-6.271, 5.28, 9.684], [-2.476, 6.286, 9.688], [-3.823, 5.902, 10.95], [-0.065, 5.699, 10.942], [-7.006, 2.096, 11.369], [-3.241, 2.359, 11.374], [-1.423, 0.651, 11.844], [-5.21, 3.846, 11.803], [-6.583, 6.986, 12.83], [-2.818, 4.582, 12.837], [-3.851, 0.214, 12.987], [-0.098, 4.223, 12.975], [-1.363, 6.338, 13.836], [-5.168, 5.184, 13.846], [-5.605, 2.195, 13.805], [-1.89, 2.277, 13.863], [-3.709, 2.335, 15.54], [-7.443, 2.078, 15.415], [-5.652, 3.965, 15.962], [-1.467, 4.202, 15.73], [-5.254, 0.153, 15.546], [-1.977, 0.423, 15.911], [-3.537, 5.605, 16.21], [-7.3, 5.886, 16.201], [-5.443, 2.27, 18.281], [-1.602, 2.248, 17.897], [-3.494, 3.728, 17.88], [-7.342, 3.796, 18.265], [-5.394, 5.861, 17.99], [-1.634, 5.848, 18.078], [-3.529, 0.785, 18.308], [-7.232, 0.79, 17.64], [-3.466, 6.012, 19.948], [-7.354, 5.647, 19.989], [-5.644, 0.358, 20.246], [-1.177, 0.642, 20.117], [-5.191, 4.186, 20.138], [-1.876, 4.1, 20.324], [-3.356, 2.048, 20.555], [-7.321, 2.59, 20.882]]}, "structure_relaxed_in_r2scan": {"lattice_angstrom": [[0.0, 7.121, 0.0], [-7.553, 0.0, 0.0], [3.161, 1.771, 35.878]], "species": ["Pt", "Ga", "Ga", "Pt", "Pt", "Pt", "Pt", "Pt", "Pt", "Ga", "Ga", "Ga", "Ga", "O", "O", "O", "O", "O", "O", "O", "O", "O", "O", "O", "O", "C", "C", "C", "C", "C", "C", "C", "C", "C", "C", "C", "C", "C", "C", "C", "C", "C", "C", "C", "C", "C", "C", "C", "C", "C", "C", "C", "C", "C", "C", "C", "C", "C", "C", "C", "C", "C", "C", "C", "C", "C", "C", "C", "C", "C", "C", "C", "C", "C", "C", "C", "C", "C", "C", "C", "C", "C", "C", "C", "C", "C", "C", "C", "C", "C", "C", "C", "C", "C", "C", "C", "C", "C", "C", "C", "C", "C", "C", "C", "C", "C", "C", "C", "C", "C", "C", "C", "C", "C", "C", "C", "C", "C", "C", "C", "C", "C", "C", "C", "C", "C", "C", "C", "C", "C", "C", "C", "C", "C", "C", "C", "C", "C", "C", "C", "C", "C", "C", "C", "C", "C", "C", "C", "C", "C", "C", "C", "C", "C", "C", "C", "C", "C", "C", "C", "C", "C", "C", "C", "C", "C", "C", "C", "C", "C", "C", "C", "C", "C", "C", "C", "C", "C", "C", "C", "C", "C", "C", "C", "C", "C", "C", "C", "C", "C", "C", "C", "C", "O", "O", "O", "O", "O", "O", "O", "O", "O", "O", "O", "O", "Ga", "Ga", "Ga", "Ga", "Pt", "Pt", "Pt", "Pt", "Pt", "Pt", "Ga", "Ga", "Pt", "Pt", "Ga", "Ga", "Pt", "Pt", "Pt", "Pt", "Ga", "Ga", "Ga", "Ga", "Pt", "Pt", "Pt", "Pt", "Pt", "Pt", "Ga", "Ga", "Pt", "Pt", "Pt", "Pt", "Ga", "Ga"], "cartesian_positions_angstrom": [[-0.862, 0.548, -13.704], [-0.994, 3.701, -13.641], [-4.799, 4.804, -13.336], [-4.876, 0.304, -13.143], [-3.409, 2.722, -13.216], [-6.267, 2.671, -12.931], [-2.515, 5.645, -12.893], [-7.073, 5.528, -12.774], [-1.193, 2.188, -11.699], [-3.086, 0.519, -11.409], [-6.796, 0.51, -11.388], [-2.66, 4.11, -11.053], [-6.474, 4.044, -10.948], [-0.022, 7.043, -9.711], [-3.831, 4.536, -9.681], [-3.816, 0.96, -9.709], [-0.053, 3.464, -9.627], [-5.16, 2.764, -9.32], [-5.158, 6.305, -9.319], [-1.384, 5.25, -9.297], [-6.15, 1.712, -9.29], [-2.387, 6.291, -9.283], [-6.185, 5.284, -9.257], [-1.408, 1.723, -9.254], [-2.451, 2.715, -9.212], [-7.539, 0.185, -8.372], [-3.77, 0.697, -8.373], [-3.781, 4.286, -8.32], [-0.007, 3.726, -8.275], [-5.079, 7.069, -8.133], [-6.235, 0.935, -8.125], [-5.082, 3.516, -8.114], [-2.463, 7.069, -8.122], [-1.311, 4.493, -8.096], [-6.25, 4.486, -8.091], [-1.303, 0.925, -8.11], [-2.48, 3.524, -8.079], [-3.772, 1.764, -6.975], [-3.776, 5.328, -6.978], [0.003, 2.68, -6.97], [0.004, 6.243, -6.973], [-6.291, 1.794, -6.902], [-5.033, 6.212, -6.905], [-5.03, 2.644, -6.905], [-6.294, 5.36, -6.891], [-1.26, 5.366, -6.892], [-2.521, 6.215, -6.898], [-1.256, 1.794, -6.892], [-2.52, 2.652, -6.878], [-3.776, 0.88, -5.69], [0.001, 3.566, -5.682], [0.001, 0.01, -5.688], [-3.778, 4.44, -5.686], [-5.031, -0.004, -5.662], [-6.296, 4.452, -5.654], [-5.032, 3.554, -5.66], [-6.296, 0.891, -5.661], [-2.521, 7.118, -5.659], [-1.254, 0.892, -5.655], [-1.254, 4.453, -5.652], [-2.52, 3.557, -5.648], [0.001, 2.668, -4.412], [-3.776, 1.778, -4.416], [-3.776, 5.341, -4.416], [-7.552, 6.231, -4.415], [-5.034, 6.231, -4.404], [-2.519, 2.671, -4.398], [-6.294, 1.778, -4.405], [-2.518, 6.233, -4.403], [-5.033, 2.669, -4.403], [-6.294, 5.339, -4.402], [-1.258, 1.779, -4.401], [-1.257, 5.342, -4.401], [0.0, 0.0, -3.147], [-1.259, 4.451, -3.147], [0.0, 3.561, -3.147], [-1.259, 0.89, -3.147], [-5.036, 0.0, -3.147], [-6.294, 4.451, -3.147], [-5.036, 3.561, -3.147], [-6.294, 0.89, -3.147], [-2.518, 0.0, -3.147], [-3.777, 4.451, -3.147], [-2.518, 3.561, -3.147], [-3.777, 0.89, -3.147], [-6.294, 1.78, -1.888], [0.0, 6.231, -1.888], [-6.294, 5.341, -1.888], [0.0, 2.67, -1.888], [-3.777, 1.78, -1.888], [-5.036, 6.231, -1.888], [-3.777, 5.341, -1.888], [-5.036, 2.67, -1.888], [-1.259, 1.78, -1.888], [-2.518, 6.231, -1.888], [-1.259, 5.341, -1.888], [-2.518, 2.67, -1.888], [-5.036, 3.561, -0.629], [-6.294, 0.89, -0.629], [-5.036, 0.0, -0.629], [-6.294, 4.451, -0.629], [-2.518, 3.561, -0.629], [-3.777, 0.89, -0.629], [-2.518, 0.0, -0.629], [-3.777, 4.451, -0.629], [0.0, 3.561, -0.629], [-1.259, 0.89, -0.629], [0.0, 0.0, -0.629], [-1.259, 4.451, -0.629], [-3.777, 5.341, 0.629], [-5.036, 2.67, 0.629], [-3.777, 1.78, 0.629], [-5.036, 6.231, 0.629], [-1.259, 5.341, 0.629], [-2.518, 2.67, 0.629], [-1.259, 1.78, 0.629], [-2.518, 6.231, 0.629], [-6.294, 5.341, 0.629], [-7.553, 2.67, 0.629], [-6.294, 1.78, 0.629], [-7.553, 6.231, 0.629], [-2.518, 0.0, 1.888], [-3.777, 4.451, 1.888], [-2.518, 3.561, 1.888], [-3.777, 0.89, 1.888], [0.0, 0.0, 1.888], [-1.259, 4.451, 1.888], [0.0, 3.561, 1.888], [-1.259, 0.89, 1.888], [-5.036, 0.0, 1.888], [-6.294, 4.451, 1.888], [-5.036, 3.561, 1.888], [-6.294, 0.89, 1.888], [-1.259, 1.78, 3.147], [-2.518, 6.231, 3.147], [-1.259, 5.341, 3.147], [-2.518, 2.67, 3.147], [-6.294, 1.78, 3.147], [-7.553, 6.231, 3.147], [-6.294, 5.341, 3.147], [-7.553, 2.67, 3.147], [-3.777, 1.78, 3.147], [-5.036, 6.231, 3.147], [-3.777, 5.341, 3.147], [-5.036, 2.67, 3.147], [-3.778, 4.452, 4.399], [-1.26, 0.893, 4.403], [0.0, -0.0, 4.398], [-3.778, 0.893, 4.406], [-5.038, 3.56, 4.402], [-1.26, 4.45, 4.402], [-5.038, -0.001, 4.406], [-7.552, 3.559, 4.404], [-6.295, 0.891, 4.415], [-2.519, 0.004, 4.412], [-2.519, 3.563, 4.413], [-6.295, 4.45, 4.414], [-3.773, 5.341, 5.648], [0.002, 6.235, 5.648], [-5.04, 2.675, 5.658], [-1.265, 1.78, 5.658], [-3.773, 1.782, 5.66], [-7.55, 2.671, 5.659], [-5.041, 6.233, 5.661], [-1.261, 5.335, 5.658], [-6.294, 1.79, 5.688], [-2.518, 2.665, 5.687], [-2.515, 6.223, 5.68], [-6.297, 5.348, 5.686], [0.002, 0.018, 6.88], [-3.774, 4.433, 6.878], [-5.038, 3.578, 6.895], [-1.261, 0.875, 6.894], [-3.775, 0.879, 6.902], [-5.038, 0.028, 6.901], [-7.55, 3.571, 6.901], [-1.258, 4.423, 6.9], [-2.52, 3.549, 6.972], [-2.52, 7.111, 6.969], [-6.299, 0.905, 6.973], [-6.298, 4.461, 6.975], [-0.04, 6.271, 8.083], [-3.82, 5.306, 8.079], [-1.21, 1.739, 8.116], [-4.989, 2.716, 8.118], [-4.99, 6.273, 8.108], [-1.211, 5.305, 8.103], [-3.832, 1.734, 8.13], [-0.051, 2.719, 8.132], [-2.518, 6.068, 8.295], [-6.293, 5.504, 8.301], [-6.298, 1.967, 8.382], [-2.523, 2.482, 8.377], [-3.856, 4.506, 9.221], [-0.072, 7.072, 9.228], [-1.115, 0.941, 9.265], [-4.9, 3.518, 9.266], [-3.905, 0.962, 9.295], [-0.117, 3.491, 9.298], [-4.903, 7.031, 9.312], [-1.112, 4.547, 9.305], [-6.256, 1.696, 9.712], [-2.486, 2.745, 9.709], [-6.256, 5.253, 9.66], [-2.48, 6.308, 9.654], [-3.664, 5.926, 11.034], [0.097, 5.674, 11.02], [-6.866, 2.071, 11.49], [-3.099, 2.399, 11.496], [-1.308, 0.571, 11.818], [-5.092, 3.919, 11.808], [-6.484, 6.977, 12.914], [-2.742, 4.605, 12.956], [-3.749, 0.281, 13.009], [0.012, 4.198, 13.008], [-1.3, 6.487, 13.917], [-5.123, 5.053, 13.952], [-5.516, 2.217, 13.897], [-1.753, 2.268, 13.911], [-3.604, 2.342, 15.565], [-7.347, 2.057, 15.543], [-5.694, 3.904, 16.096], [-1.412, 4.453, 15.474], [-5.197, -0.001, 15.441], [-1.855, 0.531, 16.045], [-3.405, 5.721, 16.353], [-7.193, 5.898, 16.362], [-5.275, 2.24, 18.351], [-1.474, 2.272, 18.216], [-3.36, 3.682, 17.73], [-7.159, 3.767, 18.52], [-5.272, 5.843, 18.068], [-1.471, 5.771, 18.136], [-3.388, 0.743, 18.367], [-7.133, 0.802, 17.791], [-3.277, 6.061, 20.051], [-7.246, 5.547, 20.208], [-5.515, 0.269, 20.345], [-1.095, 0.49, 20.256], [-4.84, 4.144, 20.182], [-1.892, 3.994, 20.363], [-3.345, 1.939, 20.678], [-7.318, 2.533, 20.888]]}}, {"contact_face": "(001)", "contact_strains_percent": [-4.9, -5.9], "area_angstrom2": 53.8, "formula": "C180Ga22O24Pt34", "electron_barrier_eV": 3.11, "hole_barrier_eV": 2.19, "interface_energy_J_per_m2": 1.57, "k_mesh": [4, 4, 1], "largest_force_eV_per_angstrom": 0.24, "relaxation_settled": true, "thickest_mixed_layer_angstrom": 0.0, "contact_atoms": 56, "contact_atoms_over_3.6_angstrom_from_the_semiconductors": 48, "structure_from_the_learned_potential": {"lattice_angstrom": [[0.0, 7.121, 0.0], [-7.553, 0.0, 0.0], [-1.994, -3.09, 38.594]], "species": ["Pt", "Pt", "Pt", "Pt", "Pt", "Ga", "Ga", "Pt", "Pt", "Pt", "Pt", "Pt", "Ga", "Ga", "Ga", "Ga", "O", "O", "O", "O", "O", "O", "O", "O", "O", "O", "O", "O", "C", "C", "C", "C", "C", "C", "C", "C", "C", "C", "C", "C", "C", "C", "C", "C", "C", "C", "C", "C", "C", "C", "C", "C", "C", "C", "C", "C", "C", "C", "C", "C", "C", "C", "C", "C", "C", "C", "C", "C", "C", "C", "C", "C", "C", "C", "C", "C", "C", "C", "C", "C", "C", "C", "C", "C", "C", "C", "C", "C", "C", "C", "C", "C", "C", "C", "C", "C", "C", "C", "C", "C", "C", "C", "C", "C", "C", "C", "C", "C", "C", "C", "C", "C", "C", "C", "C", "C", "C", "C", "C", "C", "C", "C", "C", "C", "C", "C", "C", "C", "C", "C", "C", "C", "C", "C", "C", "C", "C", "C", "C", "C", "C", "C", "C", "C", "C", "C", "C", "C", "C", "C", "C", "C", "C", "C", "C", "C", "C", "C", "C", "C", "C", "C", "C", "C", "C", "C", "C", "C", "C", "C", "C", "C", "C", "C", "C", "C", "C", "C", "C", "C", "C", "C", "C", "C", "C", "C", "C", "C", "C", "C", "C", "C", "C", "C", "C", "C", "C", "C", "C", "C", "C", "C", "C", "C", "C", "C", "C", "C", "O", "O", "O", "O", "O", "O", "O", "O", "O", "O", "O", "O", "Ga", "Ga", "Ga", "Ga", "Pt", "Pt", "Pt", "Pt", "Pt", "Pt", "Ga", "Ga", "Pt", "Pt", "Pt", "Pt", "Ga", "Ga", "Pt", "Pt", "Pt", "Pt", "Ga", "Ga", "Pt", "Pt", "Ga", "Ga", "Pt", "Pt", "Pt", "Pt", "Ga", "Ga", "Pt", "Pt", "Pt", "Pt", "Ga", "Ga"], "cartesian_positions_angstrom": [[-3.508, 2.282, -15.923], [-1.516, 0.302, -15.99], [-1.501, 4.27, -15.898], [-5.38, 4.363, -15.691], [-5.474, 0.201, -15.67], [-7.328, 2.319, -15.549], [-3.439, 5.912, -15.287], [-5.435, 2.277, -13.846], [-7.383, 4.255, -13.76], [-7.605, 0.421, -13.79], [-3.183, 3.96, -13.731], [-3.044, 0.735, -13.705], [-1.67, 5.8, -12.697], [-1.297, 2.41, -12.677], [-5.117, 4.289, -12.105], [-4.983, 0.815, -11.97], [-5.039, 6.25, -11.038], [-5.02, 2.706, -10.934], [-1.263, 1.689, -10.938], [-1.246, 5.249, -10.934], [-2.636, 3.48, -10.543], [-2.635, 7.037, -10.536], [-7.432, 3.46, -10.567], [-3.622, 4.526, -10.54], [-7.431, 7.023, -10.567], [-6.459, 4.519, -10.547], [-3.623, 0.958, -10.508], [-6.443, 0.96, -10.532], [-5.038, 6.074, -9.604], [-1.263, 1.955, -9.589], [-1.264, 5.51, -9.59], [-5.039, 2.516, -9.536], [-6.336, 5.309, -9.375], [-3.732, 5.313, -9.366], [-2.566, 2.718, -9.359], [-2.562, 6.271, -9.357], [-7.509, 2.712, -9.37], [-7.506, 6.269, -9.372], [-3.728, 1.751, -9.334], [-6.343, 1.748, -9.349], [-1.258, 0.904, -8.242], [-5.033, 3.552, -8.235], [-1.257, 4.462, -8.242], [-5.038, 7.109, -8.24], [-7.554, 0.02, -8.162], [-2.514, 3.586, -8.152], [-2.515, 0.018, -8.152], [-3.776, 4.433, -8.155], [-6.287, 4.434, -8.165], [-7.548, 3.587, -8.16], [-3.776, 0.868, -8.142], [-6.294, 0.872, -8.154], [-1.258, 1.791, -6.952], [-5.035, 2.664, -6.945], [-1.258, 5.351, -6.948], [-5.035, 6.22, -6.951], [-2.512, 6.23, -6.914], [-2.511, 2.673, -6.914], [-0.002, 6.227, -6.923], [-6.286, 5.337, -6.92], [-3.782, 5.345, -6.919], [-0.004, 2.672, -6.919], [-6.286, 1.778, -6.914], [-3.782, 1.784, -6.909], [-1.259, 0.884, -5.679], [-1.259, 4.448, -5.676], [-5.037, 3.563, -5.668], [-5.034, 7.126, -5.676], [-3.778, 4.45, -5.664], [-2.517, 7.122, -5.662], [-2.513, 3.565, -5.661], [-7.551, 7.121, -5.664], [-6.293, 4.448, -5.659], [-0.004, 3.565, -5.663], [-3.778, 0.894, -5.659], [-6.29, 0.891, -5.657], [-1.259, 1.782, -4.41], [-1.258, 5.34, -4.409], [-3.774, 5.341, -4.399], [-5.036, 2.665, -4.401], [-6.296, 5.34, -4.402], [-0.002, 6.231, -4.401], [-5.037, 6.227, -4.408], [-6.297, 1.778, -4.399], [-2.513, 6.231, -4.403], [-3.775, 1.778, -4.396], [-2.519, 2.674, -4.403], [0.0, 2.675, -4.402], [0.0, 0.0, -3.147], [-1.259, 4.451, -3.147], [0.0, 3.561, -3.147], [-1.259, 0.89, -3.147], [-5.036, 0.0, -3.147], [-6.294, 4.451, -3.147], [-5.036, 3.561, -3.147], [-6.294, 0.89, -3.147], [-2.518, 0.0, -3.147], [-3.777, 4.451, -3.147], [-2.518, 3.561, -3.147], [-3.777, 0.89, -3.147], [-6.294, 1.78, -1.888], [0.0, 6.231, -1.888], [-6.294, 5.341, -1.888], [0.0, 2.67, -1.888], [-3.777, 1.78, -1.888], [-5.036, 6.231, -1.888], [-3.777, 5.341, -1.888], [-5.036, 2.67, -1.888], [-1.259, 1.78, -1.888], [-2.518, 6.231, -1.888], [-1.259, 5.341, -1.888], [-2.518, 2.67, -1.888], [-5.036, 3.561, -0.629], [-6.294, 0.89, -0.629], [-5.036, 0.0, -0.629], [-6.294, 4.451, -0.629], [-2.518, 3.561, -0.629], [-3.777, 0.89, -0.629], [-2.518, 0.0, -0.629], [-3.777, 4.451, -0.629], [0.0, 3.561, -0.629], [-1.259, 0.89, -0.629], [0.0, 0.0, -0.629], [-1.259, 4.451, -0.629], [-3.777, 5.341, 0.629], [-5.036, 2.67, 0.629], [-3.777, 1.78, 0.629], [-5.036, 6.231, 0.629], [-1.259, 5.341, 0.629], [-2.518, 2.67, 0.629], [-1.259, 1.78, 0.629], [-2.518, 6.231, 0.629], [-6.294, 5.341, 0.629], [-7.553, 2.67, 0.629], [-6.294, 1.78, 0.629], [-7.553, 6.231, 0.629], [-2.518, 0.0, 1.888], [-3.777, 4.451, 1.888], [-2.518, 3.561, 1.888], [-3.777, 0.89, 1.888], [0.0, 0.0, 1.888], [-1.259, 4.451, 1.888], [0.0, 3.561, 1.888], [-1.259, 0.89, 1.888], [-5.036, 0.0, 1.888], [-6.294, 4.451, 1.888], [-5.036, 3.561, 1.888], [-6.294, 0.89, 1.888], [-1.259, 1.78, 3.147], [-2.518, 6.231, 3.147], [-1.259, 5.341, 3.147], [-2.518, 2.67, 3.147], [-6.294, 1.78, 3.147], [-7.553, 6.231, 3.147], [-6.294, 5.341, 3.147], [-7.553, 2.67, 3.147], [-3.777, 1.78, 3.147], [-5.036, 6.231, 3.147], [-3.777, 5.341, 3.147], [-5.036, 2.67, 3.147], [-1.258, 4.452, 4.395], [-6.296, 0.892, 4.398], [-1.256, 0.889, 4.394], [-2.52, 3.564, 4.395], [-6.294, 4.451, 4.397], [-5.033, 7.123, 4.396], [-2.519, 7.123, 4.396], [-5.034, 3.56, 4.396], [-3.775, 0.891, 4.411], [-3.78, 4.449, 4.406], [-7.553, 3.564, 4.408], [0.002, 0.001, 4.411], [-2.521, 2.67, 5.646], [-1.254, 1.78, 5.647], [-6.301, 1.785, 5.652], [-1.259, 5.34, 5.647], [-5.031, 6.23, 5.654], [-5.031, 2.673, 5.655], [-2.523, 6.233, 5.65], [-6.301, 5.342, 5.648], [-7.556, 2.662, 5.683], [-7.558, 6.216, 5.682], [-3.777, 1.794, 5.681], [-3.776, 5.353, 5.682], [-2.517, 3.577, 6.896], [-1.255, 0.867, 6.892], [-1.259, 4.432, 6.892], [-5.032, 0.019, 6.898], [-6.292, 0.864, 6.89], [-2.516, 0.022, 6.897], [-5.031, 3.582, 6.904], [-6.296, 4.427, 6.896], [-3.771, 0.9, 6.974], [0.003, 7.109, 6.976], [-0.004, 3.55, 6.978], [-3.771, 4.463, 6.981], [-1.305, 5.306, 8.088], [-1.294, 1.745, 8.098], [-2.468, 2.701, 8.095], [-6.243, 1.742, 8.097], [-5.079, 6.261, 8.103], [-5.077, 2.703, 8.108], [-2.467, 6.268, 8.102], [-6.246, 5.303, 8.098], [-3.768, 1.933, 8.298], [-7.548, 2.509, 8.317], [-3.775, 5.513, 8.333], [-7.55, 6.063, 8.326], [-1.416, 4.496, 9.24], [-6.174, 0.933, 9.255], [-1.378, 0.941, 9.26], [-6.126, 4.511, 9.278], [-2.414, 3.469, 9.278], [-2.369, 7.015, 9.289], [-5.179, 7.015, 9.289], [-5.139, 3.456, 9.304], [-3.789, 1.661, 9.64], [-3.773, 5.282, 9.699], [-7.56, 2.714, 9.737], [-7.545, 6.249, 9.754], [-0.032, 4.458, 10.721], [-7.526, 0.909, 10.869], [-3.83, 6.196, 11.395], [-3.286, 2.067, 11.399], [-4.71, 3.876, 12.238], [-2.059, 4.539, 12.282], [-5.475, 0.876, 12.376], [-1.844, 0.368, 12.512], [-7.227, 3.359, 12.931], [-5.844, 5.776, 13.932], [-0.823, 5.564, 14.074], [-5.26, 2.567, 14.318], [-1.888, 2.512, 14.268], [-3.739, 0.501, 14.461], [-7.381, 0.816, 14.397], [-3.525, 4.608, 14.564], [-0.13, 2.692, 16.151], [-3.871, 6.183, 16.46], [-5.464, 1.222, 16.569], [-1.52, 4.825, 16.426], [-5.569, 4.134, 16.43], [-1.723, 0.594, 16.518], [-3.238, 2.715, 16.407], [-6.942, 6.285, 16.334], [-4.99, 6.28, 18.676], [-1.2, 2.72, 18.523], [-5.819, 2.737, 18.596], [-1.988, 6.271, 18.571], [-3.498, 1.305, 18.62], [-7.264, 4.868, 18.566], [-7.278, 0.567, 18.604], [-3.494, 4.127, 18.545], [-0.17, 2.748, 20.894], [-3.794, 6.323, 20.884], [-5.485, 1.315, 20.697], [-1.631, 4.843, 20.646], [-5.513, 4.19, 20.68], [-1.626, 0.627, 20.715], [-3.184, 2.73, 20.729], [-7.067, 6.292, 20.8]]}, "structure_relaxed_in_r2scan": {"lattice_angstrom": [[0.0, 7.121, 0.0], [-7.553, 0.0, 0.0], [-1.884, -2.971, 38.68]], "species": ["Pt", "Pt", "Pt", "Pt", "Pt", "Ga", "Ga", "Pt", "Pt", "Pt", "Pt", "Pt", "Ga", "Ga", "Ga", "Ga", "O", "O", "O", "O", "O", "O", "O", "O", "O", "O", "O", "O", "C", "C", "C", "C", "C", "C", "C", "C", "C", "C", "C", "C", "C", "C", "C", "C", "C", "C", "C", "C", "C", "C", "C", "C", "C", "C", "C", "C", "C", "C", "C", "C", "C", "C", "C", "C", "C", "C", "C", "C", "C", "C", "C", "C", "C", "C", "C", "C", "C", "C", "C", "C", "C", "C", "C", "C", "C", "C", "C", "C", "C", "C", "C", "C", "C", "C", "C", "C", "C", "C", "C", "C", "C", "C", "C", "C", "C", "C", "C", "C", "C", "C", "C", "C", "C", "C", "C", "C", "C", "C", "C", "C", "C", "C", "C", "C", "C", "C", "C", "C", "C", "C", "C", "C", "C", "C", "C", "C", "C", "C", "C", "C", "C", "C", "C", "C", "C", "C", "C", "C", "C", "C", "C", "C", "C", "C", "C", "C", "C", "C", "C", "C", "C", "C", "C", "C", "C", "C", "C", "C", "C", "C", "C", "C", "C", "C", "C", "C", "C", "C", "C", "C", "C", "C", "C", "C", "C", "C", "C", "C", "C", "C", "C", "C", "C", "C", "C", "C", "C", "C", "C", "C", "C", "C", "C", "C", "C", "C", "C", "C", "O", "O", "O", "O", "O", "O", "O", "O", "O", "O", "O", "O", "Ga", "Ga", "Ga", "Ga", "Pt", "Pt", "Pt", "Pt", "Pt", "Pt", "Ga", "Ga", "Pt", "Pt", "Pt", "Pt", "Ga", "Ga", "Pt", "Pt", "Pt", "Pt", "Ga", "Ga", "Pt", "Pt", "Ga", "Ga", "Pt", "Pt", "Pt", "Pt", "Ga", "Ga", "Pt", "Pt", "Pt", "Pt", "Ga", "Ga"], "cartesian_positions_angstrom": [[-3.533, 2.111, -15.948], [-1.549, 0.156, -16.029], [-1.533, 4.083, -15.94], [-5.404, 4.159, -15.731], [-5.47, 0.033, -15.701], [-7.331, 2.154, -15.623], [-3.463, 5.716, -15.412], [-5.438, 2.082, -13.899], [-7.407, 4.13, -13.813], [-7.584, 0.199, -13.875], [-3.188, 3.783, -13.766], [-3.05, 0.504, -13.742], [-1.668, 5.64, -12.754], [-1.323, 2.194, -12.765], [-5.273, 4.106, -12.31], [-4.892, 0.738, -11.994], [-5.034, 6.266, -10.992], [-5.019, 2.689, -10.946], [-1.256, 1.691, -10.942], [-1.256, 5.258, -10.937], [-2.65, 3.502, -10.533], [-2.614, 7.055, -10.524], [-7.444, 3.487, -10.539], [-3.659, 4.515, -10.524], [-7.432, 7.037, -10.56], [-6.432, 4.496, -10.524], [-3.607, 0.955, -10.481], [-6.446, 0.959, -10.527], [-5.038, 6.07, -9.597], [-1.261, 1.974, -9.622], [-1.266, 5.523, -9.612], [-5.039, 2.508, -9.559], [-6.343, 5.304, -9.376], [-3.733, 5.305, -9.37], [-2.566, 2.733, -9.371], [-2.567, 6.276, -9.366], [-7.508, 2.723, -9.371], [-7.507, 6.278, -9.382], [-3.723, 1.757, -9.334], [-6.349, 1.747, -9.361], [-1.259, 0.91, -8.232], [-5.032, 3.545, -8.231], [-1.256, 4.47, -8.23], [-5.038, 7.106, -8.236], [-7.56, 0.019, -8.162], [-2.51, 3.587, -8.153], [-2.513, 0.021, -8.153], [-3.777, 4.438, -8.151], [-6.289, 4.438, -8.156], [-7.554, 3.586, -8.156], [-3.778, 0.872, -8.142], [-6.298, 0.871, -8.157], [-1.26, 1.796, -6.945], [-5.035, 2.659, -6.94], [-1.262, 5.351, -6.944], [-5.037, 6.221, -6.944], [-2.515, 6.239, -6.915], [-2.517, 2.679, -6.914], [-0.007, 6.233, -6.92], [-6.292, 5.339, -6.914], [-3.781, 5.34, -6.91], [-0.002, 2.677, -6.917], [-6.292, 1.778, -6.918], [-3.779, 1.777, -6.91], [-1.257, 0.895, -5.673], [-1.259, 4.456, -5.668], [-5.039, 3.558, -5.672], [-5.034, 7.123, -5.674], [-3.782, 4.451, -5.656], [-2.514, 7.124, -5.661], [-2.517, 3.564, -5.658], [-7.554, 7.122, -5.665], [-6.294, 4.452, -5.659], [-0.002, 3.562, -5.66], [-3.775, 0.891, -5.658], [-6.293, 0.891, -5.664], [-1.259, 1.78, -4.406], [-1.259, 5.345, -4.404], [-3.774, 5.344, -4.403], [-5.035, 2.67, -4.406], [-6.292, 5.341, -4.405], [0.001, 6.232, -4.407], [-5.034, 6.231, -4.409], [-6.293, 1.78, -4.407], [-2.515, 6.236, -4.406], [-3.777, 1.78, -4.404], [-2.516, 2.67, -4.404], [-0.002, 2.669, -4.405], [0.0, 0.0, -3.147], [-1.259, 4.451, -3.147], [0.0, 3.561, -3.147], [-1.259, 0.89, -3.147], [-5.036, 0.0, -3.147], [-6.294, 4.451, -3.147], [-5.036, 3.561, -3.147], [-6.294, 0.89, -3.147], [-2.518, 0.0, -3.147], [-3.777, 4.451, -3.147], [-2.518, 3.561, -3.147], [-3.777, 0.89, -3.147], [-6.294, 1.78, -1.888], [0.0, 6.231, -1.888], [-6.294, 5.341, -1.888], [0.0, 2.67, -1.888], [-3.777, 1.78, -1.888], [-5.036, 6.231, -1.888], [-3.777, 5.341, -1.888], [-5.036, 2.67, -1.888], [-1.259, 1.78, -1.888], [-2.518, 6.231, -1.888], [-1.259, 5.341, -1.888], [-2.518, 2.67, -1.888], [-5.036, 3.561, -0.629], [-6.294, 0.89, -0.629], [-5.036, 0.0, -0.629], [-6.294, 4.451, -0.629], [-2.518, 3.561, -0.629], [-3.777, 0.89, -0.629], [-2.518, 0.0, -0.629], [-3.777, 4.451, -0.629], [0.0, 3.561, -0.629], [-1.259, 0.89, -0.629], [0.0, 0.0, -0.629], [-1.259, 4.451, -0.629], [-3.777, 5.341, 0.629], [-5.036, 2.67, 0.629], [-3.777, 1.78, 0.629], [-5.036, 6.231, 0.629], [-1.259, 5.341, 0.629], [-2.518, 2.67, 0.629], [-1.259, 1.78, 0.629], [-2.518, 6.231, 0.629], [-6.294, 5.341, 0.629], [-7.553, 2.67, 0.629], [-6.294, 1.78, 0.629], [-7.553, 6.231, 0.629], [-2.518, 0.0, 1.888], [-3.777, 4.451, 1.888], [-2.518, 3.561, 1.888], [-3.777, 0.89, 1.888], [0.0, 0.0, 1.888], [-1.259, 4.451, 1.888], [0.0, 3.561, 1.888], [-1.259, 0.89, 1.888], [-5.036, 0.0, 1.888], [-6.294, 4.451, 1.888], [-5.036, 3.561, 1.888], [-6.294, 0.89, 1.888], [-1.259, 1.78, 3.147], [-2.518, 6.231, 3.147], [-1.259, 5.341, 3.147], [-2.518, 2.67, 3.147], [-6.294, 1.78, 3.147], [-7.553, 6.231, 3.147], [-6.294, 5.341, 3.147], [-7.553, 2.67, 3.147], [-3.777, 1.78, 3.147], [-5.036, 6.231, 3.147], [-3.777, 5.341, 3.147], [-5.036, 2.67, 3.147], [-1.26, 4.454, 4.401], [-6.295, 0.896, 4.404], [-1.254, 0.893, 4.404], [-2.517, 3.554, 4.405], [-6.296, 4.451, 4.404], [-5.036, 7.123, 4.401], [-2.515, 7.12, 4.402], [-5.032, 3.562, 4.403], [-3.774, 0.888, 4.412], [-3.771, 4.451, 4.416], [-7.556, 3.563, 4.415], [0.004, 0.002, 4.416], [-2.521, 2.667, 5.658], [-1.247, 1.779, 5.657], [-6.299, 1.778, 5.66], [-1.251, 5.34, 5.652], [-5.032, 6.237, 5.658], [-5.032, 2.675, 5.66], [-2.522, 6.232, 5.656], [-6.295, 5.336, 5.661], [-7.549, 2.666, 5.687], [-7.548, 6.221, 5.688], [-3.78, 1.786, 5.684], [-3.779, 5.348, 5.692], [-2.52, 3.576, 6.893], [-1.253, 0.872, 6.891], [-1.26, 4.435, 6.886], [-5.035, 0.021, 6.899], [-6.295, 0.878, 6.898], [-2.518, 0.021, 6.889], [-5.032, 3.581, 6.902], [-6.294, 4.431, 6.899], [-3.774, 0.904, 6.971], [0.005, 7.106, 6.981], [-0.001, 3.549, 6.983], [-3.774, 4.464, 6.979], [-1.319, 5.302, 8.095], [-1.302, 1.738, 8.104], [-2.476, 2.702, 8.1], [-6.251, 1.747, 8.113], [-5.092, 6.286, 8.121], [-5.08, 2.716, 8.12], [-2.472, 6.286, 8.105], [-6.245, 5.298, 8.113], [-3.776, 1.943, 8.322], [-7.558, 2.513, 8.321], [-3.783, 5.542, 8.371], [-7.557, 6.048, 8.355], [-1.444, 4.496, 9.235], [-6.192, 0.934, 9.254], [-1.36, 0.929, 9.249], [-6.12, 4.515, 9.284], [-2.439, 3.479, 9.262], [-2.364, 7.037, 9.278], [-5.182, 7.049, 9.292], [-5.131, 3.474, 9.302], [-3.786, 1.665, 9.644], [-3.784, 5.284, 9.698], [-7.567, 2.744, 9.72], [-7.563, 6.24, 9.764], [-0.1, 4.488, 10.764], [-7.478, 1.062, 11.052], [-3.712, 6.099, 11.47], [-3.239, 2.058, 11.409], [-4.691, 3.839, 12.295], [-2.02, 4.377, 12.371], [-5.371, 0.849, 12.457], [-1.807, 0.363, 12.566], [-7.175, 3.165, 12.843], [-5.75, 5.767, 13.971], [-0.714, 5.475, 14.095], [-5.26, 2.569, 14.426], [-1.794, 2.478, 14.383], [-3.666, 0.509, 14.543], [-7.344, 0.74, 14.514], [-3.474, 4.537, 14.615], [-0.062, 2.671, 16.251], [-3.826, 6.145, 16.512], [-5.42, 1.198, 16.622], [-1.462, 4.788, 16.482], [-5.492, 4.111, 16.516], [-1.687, 0.586, 16.569], [-3.199, 2.702, 16.495], [-6.878, 6.249, 16.422], [-4.916, 6.292, 18.774], [-1.116, 2.721, 18.643], [-5.747, 2.713, 18.667], [-1.891, 6.271, 18.617], [-3.441, 1.31, 18.667], [-7.185, 4.854, 18.629], [-7.226, 0.552, 18.659], [-3.411, 4.156, 18.617], [-0.104, 2.724, 21.0], [-3.697, 6.289, 20.946], [-5.427, 1.304, 20.771], [-1.546, 4.836, 20.707], [-5.439, 4.168, 20.746], [-1.554, 0.6, 20.765], [-3.082, 2.706, 20.778], [-6.982, 6.272, 20.838]]}}], "notes_on_the_results": {"notes": ["the search could add or remove atoms at the chemical potentials given, as if from a reservoir, and the interface energy includes what that gained; had the two crystals been their only source, with pure elements left over, the same cells would give 1.83 J/m², or less if those elements reacted in turn"]}, "run_times": ["structure search with the learned potential PET-MAD, 2 runs (243 to 260 atoms): 2,854 to 2,887 s each on 16 vCPUs (AMD EPYC).", "r²SCAN relaxation in our DFT code, 2 runs (243 to 260 atoms): 500 to 600 s each on 16 vCPUs (AMD EPYC).", "r²SCAN single point in our DFT code, 2 runs (243 to 260 atoms): 951 to 1,701 s each on 16 vCPUs (AMD EPYC, Intel Xeon)."]}